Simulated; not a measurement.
{"subject": "A step of wet etching: the Si–N bond of Si(NH₂)₃–NH₂, attacked in water by H₃PO₄, with 1 further water molecule", "context": "The cluster is a free molecule that stands for one site of silicon nitride, with no lattice to hold it. The etchant is met in hot phosphoric acid. Clusters and etchants are crossed systematically, so this needn't be a workable etch, and one step's rate isn't a film's etch rate.", "cluster_smiles": "N[Si:1](N)(N)[NH2:2]", "etchant_smiles": "[OH:3]P(O)(O)=O", "numbered_atoms": "1 is the centre, 2 leaves it, and 3 or an atom like it attacks. Protons on N, O, S and halogens are free to move, so the names are of the starting forms.", "total_charge": 0, "method": {"search": "A learned potential (OrbMol-v2), with a correction for the solvent that we fitted to DFT, searched at random for the complexes, intermediates and saddles, with protons passing directly or by way of the other molecules. It kept only paths on which the named etchant breaks the named bond, though a water may bind the centre too, and which leave the cluster's other bonds whole. So an attack by another of the molecules, on another bond or on a capping group may be faster. Most of that search ran on a quicker network that we taught to copy the potential, which then refined the lowest. All structures are closed shells, so no path by way of radicals, or of the solid's own electrons and holes, was searched.", "structures_and_vibrations": "B3LYP-D4 in PySCF, in a C-PCM continuum of water with SMD's radii (but at least 2 Å for metals), then converged the lowest candidates, followed each saddle downhill to both its ends by relaxations in short steps, and gave the vibrations, by differences of its forces. Its basis is def2-SVP on H to F, and def2-TZVP on heavier atoms without the main groups' f functions, with diffuse functions on N, chalcogens and halogens. Every structure, vibration and energy here is from DFT or beyond. ", "energies": "Final energies are single points by PySCF, in the def2-TZVPD basis with density fitting, in SMD's continuum of water at 25 °C, with SMD18's radii for Br and I and at least 2 Å for each metal. Elements past Kr have def2's scalar-relativistic core potentials, and there is no other relativity, no spin–orbit coupling and no counterpoise correction. The second continuum is C-PCM, with 1.2 times the van der Waals radii (1.32 Å for H, and at least 2.4 Å for metals) and no surface tensions. The values in a vacuum are on the same structures. There most ions with two or more negative charges don't bind their last electrons, which only the basis holds in. CCSD(T) is a composite estimate of its basis limit in a vacuum, with ωB97M-V's solvation energy added: Hartree–Fock in quadruple zeta, MP2's correlation extrapolated from triple and quadruple zeta (both by PySCF), and Psi4's DLPNO-CCSD(T) less its local MP2 in triple zeta, with its normal cut-offs, but for a tight one on pairs and looser ones on triples. The bases are jun-cc-pV(n+d)Z for H, B to F and Al to Cl, cc-pwCVnZ for the d block, and aug-cc-pwCVnZ less its highest diffuse shell for the heavier p block, with core potentials from Cu on. The d block's outer cores and the heavier p block's d shells are correlated, and other cores are frozen. On 14 small reactions of ours, the local approximation was 0.014 eV (0.6% of their mean size) from canonical CCSD(T) on average, and at most 0.04 eV (3%), and bound every complex a little too weakly.", "charges_and_bond_orders": "Charges, Wiberg's bond orders (both in intrinsic atomic orbitals) and frontier levels are ωB97M-V's in SMD. Atoms are numbered by their lines in that point's own structure, and angles are in degrees.", "free_energies": "A free energy adds to each method's energy the zero-point and thermal terms of a rigid rotor and harmonic oscillator, with Grimme's free-rotor entropy for soft modes, at 1 mol/L. Each state is the lowest arrangement that was found for it, with no symmetry number or entropy of conformers, so values are for one bond. Changes of conformer and of hydrogen bonds, the moves of protons away from an intermediate's centre or within the reactants' and products' complexes, and a metal's uptake of water are all taken to be fast.", "barriers_and_rates": "The barrier is the largest rise in free energy along the path, from the separate reactants, their complex, or any intermediate that is reached before that rise's top. B3LYP-D4, with estimated thermal terms, judges which minima off the path are so reached. But where such a minimum seemed deep enough to raise the barrier, and its way in lay within about 30 kJ/mol of that top, ωB97M-V at 25 °C settles it for all methods. Every method's barrier is along the path that is lowest by ωB97M-V, which needn't be its own lowest. Rates are Eyring's, with no tunnelling or recrossing. The continuum is that of pure water at 25 °C at every temperature, which is a rough stand-in for a hot or concentrated bath, and its own entropy is counted in the energy. Bringing molecules together costs a gas's entropy here, so a barrier from the separate reactants probably grows too fast with temperature, by roughly 15 kJ/mol in 100 K, and these rates give no reliable activation energy."}, "known_errors": "These calculations missed their check against measurements, in every method. On 31 measured rates of molecules in water, ωB97M-V's barriers are 13 kJ/mol (17%) off on average, which is over a hundredfold in rate. It orders 49 of 53 clearly different pairs of molecules' rates rightly, but its differences are about as far off as the measured ones are large. Against 19 etch rates of Si, Ge and their compounds, each taken as one site's barrier, it's 27 kJ/mol (30%) off, and orders only 16 of 21 clear pairs rightly, so it doesn't predict selectivities. Its 22 activation energies are 30 kJ/mol (51%) too low on average. No molecule tested an oxidation, fluoride's attack on Si, or any bond of Si or Ge but Si–O, and nothing tested HfO₂, ZrO₂, a low-k film or any III–V compound but AlN. For Si–N bonds, ωB97M-V's barriers are 38 kJ/mol (40%) too low on average against six etch rates of silicon nitride, and they wrongly make it faster than silica in dilute HF. In our own tests, three new searches in place of the one, with an earlier and less thorough way of following them up, moved 102 barriers by 4 kJ/mol (6%) on average, 13 of them by over 10, and by at most 26. Converging and vibrating the structures again in a triple-zeta basis on every atom moved 21 smaller cases' barriers by 1.2 kJ/mol (1.4%) on average, and by at most 4. The forces leave out the grid's response. Adding it, on a finer grid, moved 34 structures' free energies by 0.3 kJ/mol on average (0.4% of a typical barrier), and by at most 3.", "separate_reactants": {"about": "The zero of every level is the cluster alone at 1 mol/L, and the etchant together with its waters at 1 mol/L, each in the continuum.", "cluster": {"centre": "Si2", "centre's_charge": 1.73, "centre's_neighbours": [{"atoms": "Si2–N5", "group": "NH₂, which leaves", "length_ang": 1.724, "bond_order": 0.8, "charge": -1.06, "hydrogen_bonds_accepted": 0}, {"atoms": "Si2–N1", "group": "NH₂", "length_ang": 1.724, "bond_order": 0.8, "charge": -1.06, "hydrogen_bonds_accepted": 0, "angle_from_the_leaving_atom": 103}, {"atoms": "Si2–N3", "group": "NH₂", "length_ang": 1.724, "bond_order": 0.8, "charge": -1.06, "hydrogen_bonds_accepted": 0, "angle_from_the_leaving_atom": 103}, {"atoms": "Si2–N4", "group": "NH₂", "length_ang": 1.724, "bond_order": 0.8, "charge": -1.06, "hydrogen_bonds_accepted": 0, "angle_from_the_leaving_atom": 123}], "highest_filled_eV": -9.204, "lowest_empty_eV": 0.841}, "etchant_with_its_waters": {"molecules": "H₃PO₄ + H₂O", "highest_filled_eV": -11.222}}, "mechanism": "associative: the centre takes a new group, and the bond breaks afterwards", "lowest_path_found": [{"point": "the reactants' complex", "molecules": "SiH₉N₄⁺ + H₂PO₄⁻ + H₂O", "free_energy_at_25_C_kJ_per_mol": {"ωB97M-V": -24.4, "PBE0-D3(BJ)": -38.9, "r²SCAN-D4": -36.6, "LC-ωPBE-D3(BJ)": -33.2, "CCSD(T)": -21.5, "ωB97M-V in C-PCM": -8.0}, "energy_without_thermal_terms_by_ωB97M-V_kJ_per_mol": -92.5, "centre": "Si2", "centre's_charge": 1.8, "centre's_neighbours": [{"atoms": "Si2–N5", "group": "NH₂, which leaves", "length_ang": 1.707, "bond_order": 0.83, "charge": -1.02, "hydrogen_bonds_accepted": 1}, {"atoms": "Si2–N1", "group": "NH₂", "length_ang": 1.722, "bond_order": 0.79, "charge": -1.01, "hydrogen_bonds_accepted": 1, "angle_from_the_leaving_atom": 113}, {"atoms": "Si2–N3", "group": "NH₃", "length_ang": 1.836, "bond_order": 0.55, "charge": -0.81, "hydrogen_bonds_accepted": 0, "angle_from_the_leaving_atom": 104}, {"atoms": "Si2–N4", "group": "NH₂", "length_ang": 1.683, "bond_order": 0.9, "charge": -1.04, "hydrogen_bonds_accepted": 0, "angle_from_the_leaving_atom": 112}]}, {"point": "saddle 1", "what": "Between the two ends of its descents, Si2–O8 forms and H22 moves from O9 to N4.", "unstable_mode_per_cm": "51i", "that_mode_mostly_changes": ["Si2–O8"], "free_energy_at_25_C_kJ_per_mol": {"ωB97M-V": -4.5, "PBE0-D3(BJ)": -13.4, "r²SCAN-D4": -13.0, "LC-ωPBE-D3(BJ)": -10.2, "CCSD(T)": -0.5, "ωB97M-V in C-PCM": 15.3}, "energy_without_thermal_terms_by_ωB97M-V_kJ_per_mol": -74.3, "centre": "Si2", "centre's_charge": 1.79, "centre's_neighbours": [{"atoms": "Si2–N5", "group": "NH₃, which leaves", "length_ang": 1.863, "bond_order": 0.54, "charge": -0.78, "hydrogen_bonds_accepted": 0}, {"atoms": "Si2–N1", "group": "NH₂", "length_ang": 1.708, "bond_order": 0.83, "charge": -1.02, "hydrogen_bonds_accepted": 1, "angle_from_the_leaving_atom": 102}, {"atoms": "Si2–N3", "group": "NH₂", "length_ang": 1.69, "bond_order": 0.88, "charge": -1.05, "hydrogen_bonds_accepted": 0, "angle_from_the_leaving_atom": 102}, {"atoms": "Si2–N4", "group": "NH₂", "length_ang": 1.715, "bond_order": 0.79, "charge": -1.01, "hydrogen_bonds_accepted": 1, "angle_from_the_leaving_atom": 107}, {"atoms": "Si2–O8", "group": "O(P)", "length_ang": 3.04, "bond_order": 0.04, "charge": -1.12, "hydrogen_bonds_accepted": 0, "angle_from_the_leaving_atom": 166}]}, {"point": "intermediate 1", "what": "an adduct", "molecules": "SiH₁₁PN₄O₄ + H₂O", "free_energy_at_25_C_kJ_per_mol": {"ωB97M-V": -89.7, "PBE0-D3(BJ)": -97.8, "r²SCAN-D4": -100.3, "LC-ωPBE-D3(BJ)": -100.2, "CCSD(T)": -90.0, "ωB97M-V in C-PCM": -70.4}, "energy_without_thermal_terms_by_ωB97M-V_kJ_per_mol": -174.9, "centre": "Si2", "centre's_charge": 1.74, "centre's_neighbours": [{"atoms": "Si2–N5", "group": "NH₃, which leaves", "length_ang": 1.973, "bond_order": 0.44, "charge": -0.76, "hydrogen_bonds_accepted": 0}, {"atoms": "Si2–N1", "group": "NH₂", "length_ang": 1.746, "bond_order": 0.76, "charge": -1.01, "hydrogen_bonds_accepted": 1, "angle_from_the_leaving_atom": 89}, {"atoms": "Si2–N3", "group": "NH₃", "length_ang": 1.952, "bond_order": 0.46, "charge": -0.77, "hydrogen_bonds_accepted": 0, "angle_from_the_leaving_atom": 177}, {"atoms": "Si2–N4", "group": "NH₂", "length_ang": 1.706, "bond_order": 0.86, "charge": -1.04, "hydrogen_bonds_accepted": 0, "angle_from_the_leaving_atom": 90}, {"atoms": "Si2–O10", "group": "O(P)", "length_ang": 1.682, "bond_order": 0.64, "charge": -1.0, "hydrogen_bonds_accepted": 0, "angle_from_the_leaving_atom": 87}]}, {"point": "saddle 2", "what": "Between the two ends of its descents, Si2–N5 breaks.", "unstable_mode_per_cm": "82i", "that_mode_mostly_changes": ["Si2–N5"], "free_energy_at_25_C_kJ_per_mol": {"ωB97M-V": -52.1, "PBE0-D3(BJ)": -54.3, "r²SCAN-D4": -56.9, "LC-ωPBE-D3(BJ)": -54.6, "CCSD(T)": -48.9, "ωB97M-V in C-PCM": -43.0}, "energy_without_thermal_terms_by_ωB97M-V_kJ_per_mol": -112.2, "centre": "Si2", "centre's_charge": 1.82, "centre's_neighbours": [{"atoms": "Si2–N5", "group": "NH₃, which leaves", "length_ang": 3.018, "bond_order": 0.07, "charge": -0.87, "hydrogen_bonds_accepted": 0}, {"atoms": "Si2–N1", "group": "NH₃", "length_ang": 1.831, "bond_order": 0.54, "charge": -0.8, "hydrogen_bonds_accepted": 0, "angle_from_the_leaving_atom": 73}, {"atoms": "Si2–N3", "group": "NH₂", "length_ang": 1.687, "bond_order": 0.86, "charge": -1.05, "hydrogen_bonds_accepted": 0, "angle_from_the_leaving_atom": 76}, {"atoms": "Si2–N4", "group": "NH₂", "length_ang": 1.689, "bond_order": 0.86, "charge": -1.05, "hydrogen_bonds_accepted": 0, "angle_from_the_leaving_atom": 76}, {"atoms": "Si2–O9", "group": "O(P)", "length_ang": 1.647, "bond_order": 0.71, "charge": -0.98, "hydrogen_bonds_accepted": 0, "angle_from_the_leaving_atom": 175}]}, {"point": "the products' complex", "molecules": "SiH₉PN₃O₅⁻ + NH₄⁺", "free_energy_at_25_C_kJ_per_mol": {"ωB97M-V": -127.0, "PBE0-D3(BJ)": -134.7, "r²SCAN-D4": -142.7, "LC-ωPBE-D3(BJ)": -138.8, "CCSD(T)": -125.0, "ωB97M-V in C-PCM": -95.0}, "energy_without_thermal_terms_by_ωB97M-V_kJ_per_mol": -215.7, "centre": "Si2", "centre's_charge": 1.79, "centre's_neighbours": [{"atoms": "Si2–N5", "group": "NH₄, which leaves", "length_ang": 3.902, "bond_order": 0, "charge": -0.63, "hydrogen_bonds_accepted": 0}, {"atoms": "Si2–N1", "group": "NH₂", "length_ang": 1.703, "bond_order": 0.86, "charge": -1.04, "hydrogen_bonds_accepted": 0}, {"atoms": "Si2–N3", "group": "NH₃", "length_ang": 1.961, "bond_order": 0.44, "charge": -0.76, "hydrogen_bonds_accepted": 0}, {"atoms": "Si2–N4", "group": "NH₃", "length_ang": 1.947, "bond_order": 0.46, "charge": -0.78, "hydrogen_bonds_accepted": 0}, {"atoms": "Si2–O6", "group": "O(P)", "length_ang": 1.662, "bond_order": 0.67, "charge": -1.02, "hydrogen_bonds_accepted": 0}, {"atoms": "Si2–O11", "group": "OH", "length_ang": 1.681, "bond_order": 0.68, "charge": -0.9, "hydrogen_bonds_accepted": 1}]}], "barrier": {"at_25_C_kJ_per_mol": {"ωB97M-V": 37.6, "PBE0-D3(BJ)": 43.6, "r²SCAN-D4": 43.5, "LC-ωPBE-D3(BJ)": 45.5, "CCSD(T)": 41.1, "ωB97M-V in C-PCM": 27.5}, "range_over_the_methods_kJ_per_mol": 18.0, "that_range_as_percent_of_ωB97M-V's_barrier": 48, "by_ωB97M-V_it_runs": "from intermediate 1 to saddle 2", "its_parts_by_ωB97M-V_kJ_per_mol": {"energy_in_a_vacuum": -17.5, "the_continuum": 80.2, "zero_point_energy": -17.8, "thermal_enthalpy": 5.9, "minus_T_times_entropy": -13.1}, "the_same_rise_by_the_structures'_B3LYP-D4_kJ_per_mol": 34.6}, "rates": [{"celsius": 25, "barrier_by_ωB97M-V_kJ_per_mol": 37.6, "log10_of_the_rate_per_second_with_1_mol_per_L_of_etchant": {"ωB97M-V": 6.2, "PBE0-D3(BJ)": 5.2, "r²SCAN-D4": 5.2, "LC-ωPBE-D3(BJ)": 4.8, "CCSD(T)": 5.6, "ωB97M-V in C-PCM": 8.0}}, {"celsius": 80, "barrier_by_ωB97M-V_kJ_per_mol": 35.6, "log10_of_the_rate_per_second_with_1_mol_per_L_of_etchant": {"ωB97M-V": 7.6, "PBE0-D3(BJ)": 6.7, "r²SCAN-D4": 6.7, "LC-ωPBE-D3(BJ)": 6.4, "CCSD(T)": 7.1, "ωB97M-V in C-PCM": 9.1}}, {"celsius": 160, "barrier_by_ωB97M-V_kJ_per_mol": 32.6, "log10_of_the_rate_per_second_with_1_mol_per_L_of_etchant": {"ωB97M-V": 9.0, "PBE0-D3(BJ)": 8.3, "r²SCAN-D4": 8.3, "LC-ωPBE-D3(BJ)": 8.1, "CCSD(T)": 8.6, "ωB97M-V in C-PCM": 8.0}}], "other_minima": [{"point": "intermediate 2", "what": "an adduct", "molecules": "SiH₁₁PN₄O₄ + H₂O", "free_energy_at_25_C_kJ_per_mol": {"ωB97M-V": -62.3, "PBE0-D3(BJ)": -72.9, "r²SCAN-D4": -76.7, "LC-ωPBE-D3(BJ)": -75.3, "CCSD(T)": -59.3, "ωB97M-V in C-PCM": -30.7}, "energy_without_thermal_terms_by_ωB97M-V_kJ_per_mol": -153.8, "note": "It's the same molecule as intermediate 3, but for its conformer and any protons away from the centre, with a like group named as the one that leaves. So no saddle need be crossed between them.", "centre": "Si2", "centre's_charge": 1.77, "centre's_neighbours": [{"atoms": "Si2–N5", "group": "NH₃, which leaves", "length_ang": 1.957, "bond_order": 0.46, "charge": -0.77, "hydrogen_bonds_accepted": 0}, {"atoms": "Si2–N1", "group": "NH₃", "length_ang": 1.871, "bond_order": 0.53, "charge": -0.79, "hydrogen_bonds_accepted": 0, "angle_from_the_leaving_atom": 87}, {"atoms": "Si2–N3", "group": "NH₃", "length_ang": 1.926, "bond_order": 0.49, "charge": -0.78, "hydrogen_bonds_accepted": 0, "angle_from_the_leaving_atom": 176}, {"atoms": "Si2–N4", "group": "NH₂", "length_ang": 1.691, "bond_order": 0.92, "charge": -1.02, "hydrogen_bonds_accepted": 0, "angle_from_the_leaving_atom": 90}, {"atoms": "Si2–O10", "group": "O(P)", "length_ang": 1.641, "bond_order": 0.73, "charge": -1.01, "hydrogen_bonds_accepted": 0, "angle_from_the_leaving_atom": 89}]}, {"point": "intermediate 3", "what": "an adduct", "molecules": "SiH₁₁PN₄O₄ + H₂O", "free_energy_at_25_C_kJ_per_mol": {"ωB97M-V": -63.1, "PBE0-D3(BJ)": -75.0, "r²SCAN-D4": -78.1, "LC-ωPBE-D3(BJ)": -76.7, "CCSD(T)": -60.2, "ωB97M-V in C-PCM": -32.3}, "energy_without_thermal_terms_by_ωB97M-V_kJ_per_mol": -156.0, "note": "It's the same molecule as intermediate 2, but for its conformer and any protons away from the centre, with a like group named as the one that leaves. So no saddle need be crossed between them.", "centre": "Si2", "centre's_charge": 1.76, "centre's_neighbours": [{"atoms": "Si2–N5", "group": "NH₂, which leaves", "length_ang": 1.689, "bond_order": 0.93, "charge": -1.01, "hydrogen_bonds_accepted": 0}, {"atoms": "Si2–N1", "group": "NH₃", "length_ang": 1.94, "bond_order": 0.48, "charge": -0.77, "hydrogen_bonds_accepted": 0, "angle_from_the_leaving_atom": 91}, {"atoms": "Si2–N3", "group": "NH₃", "length_ang": 1.867, "bond_order": 0.53, "charge": -0.79, "hydrogen_bonds_accepted": 0, "angle_from_the_leaving_atom": 123}, {"atoms": "Si2–N4", "group": "NH₃", "length_ang": 1.948, "bond_order": 0.48, "charge": -0.78, "hydrogen_bonds_accepted": 0, "angle_from_the_leaving_atom": 91}, {"atoms": "Si2–O6", "group": "O(P)", "length_ang": 1.653, "bond_order": 0.71, "charge": -1.01, "hydrogen_bonds_accepted": 0, "angle_from_the_leaving_atom": 130}]}], "ways_into_side_wells": [{"from": "intermediate 1", "to": "intermediate 2", "point": "saddle 3", "what": "Between the two ends of its descents, H22 moves from O9 to N4.", "unstable_mode_per_cm": "1018i", "that_mode_mostly_changes": ["O9–H22", "N4–H22"], "free_energy_at_25_C_kJ_per_mol": {"ωB97M-V": -65.9, "PBE0-D3(BJ)": -81.6, "r²SCAN-D4": -86.7, "LC-ωPBE-D3(BJ)": -81.9, "CCSD(T)": -62.7, "ωB97M-V in C-PCM": -40.5}, "energy_without_thermal_terms_by_ωB97M-V_kJ_per_mol": -144.8, "note": "By ωB97M-V, with the thermal terms, it lies under a neighbouring minimum, and so is no barrier from that side.", "centre": "Si2", "centre's_charge": 1.76, "centre's_neighbours": [{"atoms": "Si2–N5", "group": "NH₃, which leaves", "length_ang": 1.938, "bond_order": 0.48, "charge": -0.77, "hydrogen_bonds_accepted": 0}, {"atoms": "Si2–N1", "group": "NH₂", "length_ang": 1.693, "bond_order": 0.92, "charge": -1.02, "hydrogen_bonds_accepted": 0, "angle_from_the_leaving_atom": 91}, {"atoms": "Si2–N3", "group": "NH₃", "length_ang": 1.979, "bond_order": 0.44, "charge": -0.76, "hydrogen_bonds_accepted": 0, "angle_from_the_leaving_atom": 178}, {"atoms": "Si2–N4", "group": "NH₃", "length_ang": 1.803, "bond_order": 0.62, "charge": -0.89, "hydrogen_bonds_accepted": 0, "angle_from_the_leaving_atom": 91}, {"atoms": "Si2–O6", "group": "O(P)", "length_ang": 1.664, "bond_order": 0.67, "charge": -1.01, "hydrogen_bonds_accepted": 0, "angle_from_the_leaving_atom": 91}], "other_changing_bonds": [{"atoms": "N4–H22", "length_ang": 1.265, "bond_order": 0.45}, {"atoms": "O9–H22", "length_ang": 1.251, "bond_order": 0.39}]}, {"from": "intermediate 2", "to": "an adduct", "point": "saddle 4", "what": "Between the two ends of its descents, Si2–O10 forms.", "unstable_mode_per_cm": "171i", "that_mode_mostly_changes": ["Si2–O10"], "free_energy_at_25_C_kJ_per_mol": {"ωB97M-V": -43.9, "PBE0-D3(BJ)": -48.7, "r²SCAN-D4": -53.1, "LC-ωPBE-D3(BJ)": -55.5, "CCSD(T)": -38.3, "ωB97M-V in C-PCM": -9.8}, "energy_without_thermal_terms_by_ωB97M-V_kJ_per_mol": -134.2, "centre": "Si2", "centre's_charge": 1.75, "centre's_neighbours": [{"atoms": "Si2–N5", "group": "NH₃, which leaves", "length_ang": 1.936, "bond_order": 0.48, "charge": -0.76, "hydrogen_bonds_accepted": 0}, {"atoms": "Si2–N1", "group": "NH₃", "length_ang": 1.928, "bond_order": 0.5, "charge": -0.76, "hydrogen_bonds_accepted": 0, "angle_from_the_leaving_atom": 172}, {"atoms": "Si2–N3", "group": "NH₃", "length_ang": 1.91, "bond_order": 0.5, "charge": -0.76, "hydrogen_bonds_accepted": 0, "angle_from_the_leaving_atom": 88}, {"atoms": "Si2–N4", "group": "NH₂", "length_ang": 1.709, "bond_order": 0.84, "charge": -1.05, "hydrogen_bonds_accepted": 0, "angle_from_the_leaving_atom": 93}, {"atoms": "Si2–O6", "group": "O(P)", "length_ang": 1.686, "bond_order": 0.66, "charge": -1.02, "hydrogen_bonds_accepted": 0, "angle_from_the_leaving_atom": 91}, {"atoms": "Si2–O10", "group": "O(P)", "length_ang": 2.465, "bond_order": 0.15, "charge": -1.15, "hydrogen_bonds_accepted": 0, "angle_from_the_leaving_atom": 82}]}, {"from": "intermediate 3", "to": "an adduct", "point": "saddle 5", "what": "Between the two ends of its descents, Si2–O10 forms.", "unstable_mode_per_cm": "167i", "that_mode_mostly_changes": ["Si2–O10"], "free_energy_at_25_C_kJ_per_mol": {"ωB97M-V": -46.1, "PBE0-D3(BJ)": -50.6, "r²SCAN-D4": -54.6, "LC-ωPBE-D3(BJ)": -57.6, "CCSD(T)": -40.6, "ωB97M-V in C-PCM": -12.0}, "energy_without_thermal_terms_by_ωB97M-V_kJ_per_mol": -132.6, "centre": "Si2", "centre's_charge": 1.75, "centre's_neighbours": [{"atoms": "Si2–N5", "group": "NH₂, which leaves", "length_ang": 1.706, "bond_order": 0.84, "charge": -1.05, "hydrogen_bonds_accepted": 0}, {"atoms": "Si2–N1", "group": "NH₃", "length_ang": 1.921, "bond_order": 0.5, "charge": -0.76, "hydrogen_bonds_accepted": 0, "angle_from_the_leaving_atom": 95}, {"atoms": "Si2–N3", "group": "NH₃", "length_ang": 1.912, "bond_order": 0.5, "charge": -0.77, "hydrogen_bonds_accepted": 0, "angle_from_the_leaving_atom": 105}, {"atoms": "Si2–N4", "group": "NH₃", "length_ang": 1.941, "bond_order": 0.48, "charge": -0.76, "hydrogen_bonds_accepted": 0, "angle_from_the_leaving_atom": 94}, {"atoms": "Si2–O6", "group": "O(P)", "length_ang": 1.684, "bond_order": 0.66, "charge": -1.02, "hydrogen_bonds_accepted": 0, "angle_from_the_leaving_atom": 113}, {"atoms": "Si2–O10", "group": "O(P)", "length_ang": 2.495, "bond_order": 0.14, "charge": -1.15, "hydrogen_bonds_accepted": 0, "angle_from_the_leaving_atom": 179}]}], "net_reaction": {"about": "That bond's reaction with the neutral reagent, between separate molecules in the continuum with no explicit water, each at 1 mol/L but for water, which is pure. The form of N[Si](N)(N)OP(=O)(O)O that is used has NH₃(Si) and O(P) in place of the named form's NH₂(Si) and OH(P), since none was found that is clearly lower by ωB97M-V. Against eight measured equilibria, ωB97M-V's net reactions are 28 kJ/mol (109%) too favourable for the four in which HF replaces a borate's OH, and 6 (47%) off on average for the rest.", "smiles": "N[Si](N)(N)N + O=P(O)(O)O >> N + N[Si](N)(N)OP(=O)(O)O", "free_energy_at_25_C_kJ_per_mol": {"ωB97M-V": -85.9, "PBE0-D3(BJ)": -88.6, "r²SCAN-D4": -91.3, "LC-ωPBE-D3(BJ)": -91.4, "CCSD(T)": -85.3, "ωB97M-V in C-PCM": -76.3}, "energy_without_thermal_terms_by_ωB97M-V_kJ_per_mol": -102.6}, "other_saddles_or_held_points": {"about": "These are the structures' own B3LYP-D4 energies, with no thermal terms, above the reactants' complex. None is on the paths above.", "list": [{"between": ["the products' complex", "an adduct"], "is_a_saddle": true, "energy_kJ_per_mol": -13.2, "changing_bonds_ang": ["Si–N 2.85"]}, {"between": ["intermediate 1", "an adduct"], "is_a_saddle": true, "energy_kJ_per_mol": 8.0, "changing_bonds_ang": ["N–H 1.39", "O–H 1.12", "O–H 1.33", "O–H 1.15"]}, {"between": ["the reactants' complex", "an adduct"], "is_a_saddle": true, "energy_kJ_per_mol": 36.1, "changing_bonds_ang": ["Si–O 2.55"]}]}, "starts_in_the_search": 10484, "series": ["Si–NH₂, with NH₂ or OH on the centre, in which what changes is the number of OH groups on the centre", "Si–NH₂, with NH₂ or F on the centre, in which what changes is the number of F groups on the centre", "Si–NH₂, with NH₂ or NHSiH₃ on the centre, in which what changes is the number of NHSiH₃ groups on the centre", "Si(NH₂)₃ bound to N, in which what changes is the group that leaves", "Si(NH₂)₃–NH₂ with each etchant"], "structures_ang": {"the separate cluster": ["N -1.198 -1.166 0.421", "Si 0.000 -0.001 -0.001", "N 0.064 1.573 0.702", "N -0.334 0.322 -1.661", "N 1.466 -0.730 0.536", "H -1.166 -1.616 1.333", "H -2.162 -1.032 0.125", "H -0.646 2.262 0.464", "H 0.356 1.682 1.670", "H -0.529 -0.448 -2.296", "H 0.169 1.063 -2.143", "H 2.333 -0.197 0.517", "H 1.647 -1.711 0.332"], "the reactants' complex": ["N 0.187 0.689 1.489", "Si 1.294 -0.340 0.664", "N 0.329 -1.900 0.582", "N 2.763 -0.521 1.465", "N 1.497 0.090 -0.976", "O -4.175 -0.647 -0.766", "P -2.751 -0.200 -0.689", "O -2.477 0.311 0.809", "O -2.619 1.110 -1.606", "O -1.666 -1.184 -1.069", "O -0.229 2.295 -1.561", "H -1.507 0.460 1.023", "H 0.098 0.542 2.498", "H -0.021 -2.209 1.498", "H -0.521 -1.734 -0.046", "H 2.858 -0.360 2.466", "H 3.536 -1.064 1.087", "H 1.038 -0.467 -1.698", "H 0.436 1.585 -1.373", "H 2.431 0.358 -1.284", "H 0.862 -2.686 0.191", "H -1.710 1.533 -1.607", "H 0.018 2.651 -2.428", "H 0.327 1.689 1.330"], "saddle 1": ["N 1.177 -0.841 -0.332", "Si 0.943 0.774 0.171", "N 1.096 2.028 -0.950", "N -0.432 0.878 1.193", "N 2.434 1.052 1.254", "O -2.437 -1.972 -1.105", "P -2.402 -0.431 -1.579", "O -1.008 -0.057 -2.007", "O -2.761 0.400 -0.246", "O -3.532 -0.264 -2.546", "O -0.696 -2.558 0.877", "H 0.655 -1.050 -1.188", "H 3.322 0.979 0.737", "H 1.347 2.971 -0.657", "H 0.466 2.043 -1.750", "H -0.522 0.185 1.939", "H -0.659 1.803 1.561", "H 2.485 0.373 2.025", "H 2.431 1.983 1.694", "H -1.787 -2.202 -0.384", "H 2.138 -1.178 -0.416", "H -1.939 0.584 0.298", "H -0.396 -3.479 0.845", "H 0.078 -2.020 0.567"], "intermediate 1": ["N 0.443 1.058 1.065", "Si 0.748 -0.470 0.276", "N -0.397 -1.401 1.553", "N 2.042 -1.538 0.587", "N 1.835 0.469 -1.076", "O -2.229 -1.794 -2.295", "P -1.873 -0.729 -1.307", "O -2.637 -0.657 -0.009", "O -1.970 0.676 -2.076", "O -0.313 -0.869 -0.967", "O -1.374 2.637 -0.381", "H 0.076 1.040 2.016", "H 1.189 1.753 1.032", "H -0.186 -1.218 2.539", "H -1.376 -1.124 1.361", "H 2.001 -2.290 1.269", "H 2.955 -1.474 0.147", "H 2.111 -0.164 -1.834", "H 1.306 1.228 -1.518", "H 2.699 0.884 -0.710", "H -0.363 -2.418 1.426", "H -1.800 1.460 -1.475", "H -2.126 2.853 0.191", "H -0.761 2.089 0.186"], "saddle 2": ["N -0.023 -0.431 1.498", "Si -0.510 0.429 -0.043", "N 0.917 0.904 -0.807", "N -1.825 1.418 0.335", "N 0.658 2.498 1.818", "O -2.050 -2.436 -2.593", "P -0.777 -1.846 -2.089", "O 0.314 -2.750 -1.600", "O -1.161 -0.790 -0.940", "O -0.086 -0.921 -3.223", "O 1.689 -2.500 0.679", "H -0.827 -0.832 1.997", "H 0.655 -1.212 1.308", "H 1.463 1.707 -0.514", "H 1.062 0.664 -1.786", "H -2.649 1.400 -0.262", "H -1.722 2.301 0.824", "H 0.148 2.736 2.673", "H 0.582 3.316 1.209", "H 1.645 2.439 2.085", "H 1.201 -2.651 -0.175", "H -0.716 -0.362 -3.707", "H 0.426 0.243 2.131", "H 1.587 -3.323 1.181"], "the products' complex": ["N 2.375 -1.424 -0.005", "Si 0.934 -0.518 -0.068", "N 0.869 -0.461 1.892", "N 0.949 -0.521 -2.015", "N -1.640 2.254 0.890", "O -0.547 -1.272 -0.064", "P -2.038 -0.920 -0.654", "O -2.697 -2.262 -0.891", "O -1.797 -0.091 -1.914", "O -2.727 -0.105 0.453", "O 0.893 1.162 -0.013", "H 2.869 -1.755 -0.829", "H -2.025 2.987 0.288", "H 0.038 0.041 2.218", "H 1.678 0.003 2.317", "H 1.633 0.098 -2.461", "H -0.012 -0.235 -2.300", "H -0.645 2.093 0.650", "H -1.718 2.549 1.868", "H 1.100 -1.458 -2.401", "H 0.812 -1.399 2.301", "H -2.156 1.310 0.727", "H 2.828 -1.724 0.853", "H 1.024 1.648 -0.840"], "intermediate 2": ["N 0.169 1.001 1.173", "Si 0.653 -0.531 0.216", "N -0.324 -1.611 1.477", "N 2.094 -1.348 0.555", "N 1.611 0.669 -0.998", "O -2.437 -1.963 -1.997", "P -2.084 -0.758 -1.155", "O -2.634 -0.788 0.269", "O -2.328 0.578 -1.858", "O -0.435 -0.831 -0.974", "O -0.751 2.480 -1.014", "H -0.530 0.857 1.911", "H 0.977 1.447 1.627", "H -0.097 -1.469 2.466", "H -1.337 -1.402 1.314", "H 2.156 -2.138 1.192", "H 2.988 -1.143 0.116", "H 1.929 0.156 -1.827", "H 0.997 1.423 -1.341", "H 2.441 1.119 -0.597", "H -0.201 -2.612 1.288", "H -1.425 1.814 -1.367", "H -1.196 3.339 -0.985", "H -0.236 1.711 0.512"], "intermediate 3": ["N -0.620 -1.426 -1.090", "Si -0.003 0.390 -0.803", "N 1.536 -0.313 -0.014", "N 0.683 2.182 -0.465", "N -0.132 0.720 -2.454", "O -1.119 0.578 0.401", "P -0.871 0.751 2.036", "O -2.235 0.594 2.658", "O -0.222 2.119 2.195", "O 0.115 -0.385 2.370", "O -0.532 -2.795 1.463", "H -1.406 -3.052 1.791", "H -0.084 -1.957 -1.786", "H 1.267 -0.460 0.997", "H 2.362 0.296 -0.026", "H 1.639 2.376 -0.782", "H 0.616 2.370 0.559", "H 0.097 1.617 -2.874", "H -0.464 0.051 -3.143", "H -1.590 -1.416 -1.424", "H 1.842 -1.220 -0.386", "H 0.084 2.885 -0.911", "H -0.334 -1.916 1.899", "H -0.629 -1.988 -0.212"], "saddle 3": ["N -2.497 -0.604 0.115", "Si -0.873 -0.134 0.208", "N -1.337 1.091 1.692", "N 0.440 -0.798 1.251", "N -0.402 -1.369 -1.209", "O -0.204 1.137 -0.632", "P 1.256 1.866 -0.516", "O 1.989 1.557 -1.808", "O 1.920 1.137 0.699", "O 1.012 3.325 -0.246", "O 2.348 -1.075 -2.043", "H 2.284 -0.079 -1.972", "H -3.239 -0.227 0.699", "H -1.988 1.815 1.369", "H -0.523 1.594 2.062", "H 0.838 -1.700 0.977", "H 0.248 -0.847 2.255", "H -0.625 -2.347 -0.996", "H 2.992 -1.333 -1.367", "H -0.909 -1.140 -2.071", "H -1.786 0.633 2.494", "H 1.296 0.112 1.052", "H 0.609 -1.333 -1.462", "H -2.850 -1.284 -0.552"], "saddle 4": ["N 1.059 -0.267 1.290", "Si 0.552 -0.087 -0.562", "N 0.473 1.788 -0.210", "N 2.139 -0.362 -1.133", "N -0.134 0.285 -2.334", "O -0.380 -1.489 -0.463", "P -1.936 -1.152 -0.020", "O -2.845 -1.642 -1.122", "O -2.178 -1.817 1.329", "O -1.784 0.379 0.074", "O -1.067 -0.396 3.273", "H 1.406 -1.220 1.444", "H 1.812 0.363 1.589", "H 1.387 2.147 0.094", "H -0.209 1.989 0.530", "H 2.877 -0.734 -0.544", "H 2.354 -0.489 -2.118", "H -0.143 -0.572 -2.896", "H 0.402 0.981 -2.865", "H -1.105 0.615 -2.295", "H 0.194 2.368 -1.009", "H -1.555 -0.939 2.586", "H -1.602 0.402 3.389", "H 0.282 -0.150 1.972"], "saddle 5": ["N -0.365 -1.331 -0.886", "Si 0.489 0.286 -0.298", "N 2.013 -0.804 0.086", "N 1.453 1.716 0.592", "N 0.776 0.890 -1.867", "O -0.943 0.855 0.383", "P -1.224 0.209 1.876", "O -2.499 -0.618 1.753", "O -1.318 1.346 2.867", "O 0.061 -0.635 1.982", "O -3.269 -1.091 -0.756", "H -3.649 -0.272 -1.106", "H 0.053 -1.744 -1.727", "H 1.900 -1.233 1.013", "H 2.902 -0.291 0.093", "H 2.394 1.908 0.230", "H 1.553 1.537 1.598", "H 0.297 0.515 -2.682", "H 1.079 1.847 -2.031", "H -1.374 -1.173 -1.078", "H 2.141 -1.564 -0.593", "H 0.922 2.590 0.513", "H -3.048 -0.887 0.199", "H -0.346 -2.057 -0.161"]}, "run_times": ["search by a learned potential (OrbMol-v2) plus a model of solvation (24 atoms): 669 s on 32 vCPUs (AMD EPYC).", "convergence of saddles, with the descents to their ends, by B3LYP-D4 in C-PCM water, in PySCF, 10 runs (24 atoms): 213 to 991 s each on 8 vCPUs (AMD EPYC, Intel Xeon).", "relaxation of the lowest candidates by B3LYP-D4 in C-PCM water, in PySCF, 8 runs (17 to 24 atoms): 192 to 513 s each on 8 vCPUs (AMD EPYC, Intel Xeon).", "vibrations by B3LYP-D4 in C-PCM water, in PySCF, 11 runs (17 to 24 atoms): 262 to 1,276 s each on 16 vCPUs (AMD EPYC, Intel Xeon).", "def2-TZVPD single points in PySCF, in four functionals in SMD water, and in ωB97M-V also in C-PCM and a vacuum, 20 runs (4 to 24 atoms): 14 to 791 s each on 4 vCPUs (AMD EPYC, Intel Xeon).", "search by a learned potential (OrbMol-v2) plus a model of solvation, 6 runs (11 to 17 atoms): 87 to 210 s each on 16 vCPUs (AMD EPYC, Intel Xeon).", "relaxation of the lowest candidates by B3LYP-D4 in C-PCM water, in PySCF, 4 runs (4 to 13 atoms): 19 to 184 s each on 4 vCPUs (AMD EPYC, Intel Xeon).", "vibrations by B3LYP-D4 in C-PCM water, in PySCF, 4 runs (4 to 13 atoms): 12 to 189 s each on 4 vCPUs (AMD EPYC).", "search by a learned potential (OrbMol-v2) plus a model of solvation, 2 runs (4 to 8 atoms): 14 to 161 s each on 4 vCPUs (AMD EPYC)."]}